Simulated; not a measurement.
{"formula": "PbCO3", "space_group": "Pnma", "property": "electronic permittivity and Born charges", "method": {"name": "HSE06 perturbation theory, with the ions held, on the structure from r²SCAN", "program": "dft", "known_error": "In our tests of HSE06 on 19 crystals without moments, the electronic permittivity was typically 2% from the measured one, and at worst 35% too low."}, "notes": ["The indices and the reflectance, at normal incidence, hold well below the gap and above the vibrations, and the polarisability is by Clausius and Mossotti's relation. A single permittivity is a mean over directions, and the single index and the reflectance follow from the mean electronic permittivity. The principal indices are listed lowest first, and the birefringence is their spread.", "Tensors have x along a and y in the plane of a and b, and a Born tensor is that of the atom at its site's listed position, with a row for each direction of the field. An element's sites are numbered in the structure's order.", "The structure's stability wasn't tested in HSE06.", "The values leave out spin–orbit coupling.", "The remaining notes are on the crystal's structure and ground state.", "The gap in r²SCAN is typically 20 to 30% too narrow, by our tests.", "With spin–orbit coupling a gap in r²SCAN is usually too narrow, so it needn't be nearer the real one than the gap without."], "structure": {"cell": {"a": 6.095, "b": 5.189, "c": 8.529}, "sites": [["Pb", "4c", 0.2459, 0.25, 0.0831], ["C", "4c", 0.0886, 0.25, 0.7397], ["O", "4c", 0.097, 0.25, 0.5887], ["O", "8d", 0.0906, 0.0351, 0.8154]], "relaxed_in": "r²SCAN", "starting_structure": "a measured one from the Crystallography Open Database"}, "values": {"electronic_permittivity": 3.67, "refractive_index": 1.92, "principal_refractive_indices": [1.748, 1.992, 1.994], "birefringence": 0.246, "reflectance_below_the_gap": 0.099, "electronic_polarisability_Å3_per_formula_unit": 7.58, "electronic_permittivity_tensor": [[3.06, 0, 0], [0, 3.98, 0], [0, 0, 3.97]], "born_charges_e": [{"site": "Pb", "mean": 3.47, "tensor": [[3.07, 0, 0.16], [0, 3.66, 0], [0, 0, 3.66]]}, {"site": "C", "mean": 2.17, "tensor": [[0.08, 0, 0.13], [0, 3.22, 0], [-0.04, 0, 3.21]]}, {"site": "O1", "mean": -1.85, "tensor": [[-1.09, 0, -0.38], [0, -1.79, 0], [-0.36, 0, -2.67]]}, {"site": "O2", "mean": -1.89, "tensor": [[-1.03, -0.17, 0.1], [-0.23, -2.55, 0.27], [0.19, 0.33, -2.1]]}]}, "measured": ["Measured: refractive index 2.08 (cerussite, at 589 nm).", "Measured: refractive index 2.08 (cerussite, at 589 nm, single value).", "Measured: refractive index 2.08 (cerussite, at 589 nm, single listed value).", "Measured: size of the birefringence 0.274 (cerussite, single crystal, at 589 nm).", "Measured: size of the birefringence 0.276 (cerussite, at 589 nm).", "Measured: size of the birefringence 0.274 (cerussite, single crystal, natural gem mineral)."], "ground_state": {"method": "r²SCAN", "program": "dft", "energy_above_hull_meV_per_atom": 0, "magnetic_order": "none"}, "run_times": {"this_property": ["HSE06 single point (20 atoms, 12 k-points): 6 s on 16 vCPUs (AMD EPYC).", "HSE06 DFPT permittivity and Born charges with their ground state (20 atoms, 12 k-points, further k-points of its own for the field's response): 52 s on 16 vCPUs (AMD EPYC).", "Together these used 15 vCPU-minutes."]}}